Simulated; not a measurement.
{"reaction": "PH2(tBu) → PH2 + tBu", "what": "Loss of tBu from (tert-butyl)phosphine as a radical, in the gas", "ligands": {"tBu": "tert-butyl"}, "about": "Each species is calculated as one uncharged molecule in vacuum, in its lowest form found, whatever its form in a real solid, liquid or vapour. Molecules are chosen to fill series, and some have never been made.", "series": ["Loss of tBu from MH2(tBu) as a radical, in the gas", "Loss of X from PH2X as a radical, in the gas", "Loss of tBu from P(tBu)Z2 as a radical, in the gas"], "method": {"program": "The DFT code, in Gaussian basis sets, with all electrons and scalar relativity (X2C).", "structures": "Shapes, conformers and spins were searched with the learned potential OrbMol-v2. The lowest few of each spin were then relaxed in PBE0-D3(BJ), which also gave the harmonic vibrations. That used x2c-TZVPPall on C and H, and the energies' basis on other atoms.", "energies": "Single points on those structures, each with a search for lower electronic states, in x2c-TZVPPall (quadruple zeta from K on) with added diffuse functions, and with no counterpoise correction. Open shells are unrestricted, and so is a singlet where that lowers it. Each species has the spin that is lowest in ωB97M-V, which is the main method. ωB97M(2) is a double hybrid.", "CCSD(T)": "On restricted Hartree–Fock orbitals, in x2c-TZVPPall, plus MP2's change on going to x2c-QZVPPall with added diffuse functions. Hf to Hg instead have cc-pwCVTZ-PP and cc-pwCVQZ-PP, with core potentials. The valence is correlated, with any shells just under it, and the rest is frozen. It isn't extrapolated to a complete basis.", "thermal_terms": "An ideal gas at 1 bar, of rigid rotors with PBE0-D3(BJ)'s unscaled harmonic vibrations. The entropy of modes under about 100 cm⁻¹ is damped by Grimme's formula. Only one conformer counts, so entropies and free energies of floppy molecules are rough. All the methods share these terms, and the spin–orbit shift.", "charges_and_bond_orders": "Intrinsic charges and spin populations come from the DFT code's own form of intrinsic atomic orbitals, and bond orders are Wiberg–Mayer indices in similar orbitals.", "spin_orbit_coupling": "Only degenerate radicals' first-order lowering is counted, from their PBE0 orbitals, or for a free atom from the DFT code's built-in PBE atom."}, "check_against_measurements": "On 36 measured main-group bond enthalpies (nearly all to H, halogens or alkyls, and none of them to Ga or In), ωB97M-V is off by a mean of 10 kJ/mol (3.1%), and passes the marks that were set beforehand. Its changes between like molecules are 18% off, and 40 of the 40 clear ones have the right sign. The other methods' mean errors are PBE0-D3(BJ) 4.7% on 39, r²SCAN-D4 5.4% on 39, ωB97M(2) 3.3%, CCSD(T) 3.3% on 38. Cases that the two ωB97M functionals were probably fitted to don't count for those.", "check_of_the_search": "Of 139 random reactions that were searched again, with 2.5 times the effort and other random starts, 0 of 263 species and 2 of 32 saddles came out over 4 kJ/mol lower. The largest fall in a barrier was 41 kJ/mol (13%). The reaction enthalpies moved by a mean of 0.1 kJ/mol (0.04%). That leaves out 1 whose repeat hadn't ended.", "products_less_reactants": {"enthalpy_at_298_K_kJ_per_mol": {"ωB97M-V": 277.8, "PBE0-D3(BJ)": 259.8, "r²SCAN-D4": 241.5, "ωB97M(2)": 284.2, "CCSD(T)": 276.6}, "agreement": "The 5 values agree on its sign. They span 43 kJ/mol, or 15% of ωB97M-V's.", "its_parts_kJ_per_mol": {"ωB97M-V electronic energy": 295.1, "spin–orbit shift": 0.0, "PBE0-D3(BJ) zero-point energy": -24.3, "heating to 298 K": 7.0}, "PBE0-D3(BJ)_entropy_at_298_K_J_per_mol_K": 184, "ωB97M-V_Gibbs_energy_at_1_bar_kJ_per_mol": {"298 K": 223, "500 K": 186, "700 K": 150}, "D3(BJ)_dispersion's_part_of_PBE0's_value_kJ_per_mol": 13.1}, "the_broken_bond_in_PBE0-D3(BJ)": {"ligand": "tBu", "distances_Å": {"P–C": 1.873}, "bond_order": 0.95, "relaxed_force_constant_N_per_m": 247, "ligand's_intrinsic_charge_e": -0.12, "ligand's_Bader_charge_e": -0.39, "electronic_energy_to_part_the_unrelaxed_fragments_kJ_per_mol": 312, "their_relaxation_afterwards_kJ_per_mol": {"the rest": 0, "the ligand": -35}}, "ceilings_on_the_rate": {"method": "A rough ceiling, as no path was searched: the equilibrium constant, times the rate at which the two products would rejoin if every collision of hard spheres 5 Å across did so, and at most kT/h. A barrier to rejoining, a change of spin or the need to line up makes the real rate lower, perhaps by powers of ten. It's the forward rate alone, in the high-pressure limit, so a small molecule at a reactor's pressure can be far slower, and a surface far faster. The rates aren't checked against measurements, and an error of 10 kJ/mol changes one 8-fold at 300 °C. The methods share their entropies, whose error can be tenfold too, and isn't in the spread.", "200 °C": {"log10_of_the_rate_per_s": {"ωB97M-V": -11.2, "PBE0-D3(BJ)": -9.2, "r²SCAN-D4": -7.1, "ωB97M(2)": -11.9, "CCSD(T)": -11.0}, "spread_across_methods_in_powers_of_ten": 4.7, "in_ωB97M-V": {"set_by": "the products' parting", "ΔH_kJ_per_mol": 278, "log10_of_the_prefactor_of_exp(−ΔH/RT)_per_s": 19.5}}, "300 °C": {"log10_of_the_rate_per_s": {"ωB97M-V": -5.9, "PBE0-D3(BJ)": -4.2, "r²SCAN-D4": -2.6, "ωB97M(2)": -6.4, "CCSD(T)": -5.8}, "spread_across_methods_in_powers_of_ten": 3.9, "in_ωB97M-V": {"set_by": "the products' parting", "ΔH_kJ_per_mol": 277, "log10_of_the_prefactor_of_exp(−ΔH/RT)_per_s": 19.4}}, "400 °C": {"log10_of_the_rate_per_s": {"ωB97M-V": -2.2, "PBE0-D3(BJ)": -0.8, "r²SCAN-D4": 0.6, "ωB97M(2)": -2.7, "CCSD(T)": -2.1}, "spread_across_methods_in_powers_of_ten": 3.3, "in_ωB97M-V": {"set_by": "the products' parting", "ΔH_kJ_per_mol": 276, "log10_of_the_prefactor_of_exp(−ΔH/RT)_per_s": 19.3}}}, "species": [{"species": "PH2(tBu)", "name": "(tert-butyl)phosphine", "formula": "C4H11P", "spin": "singlet", "starts_relaxed": {"by the learned potential": 24, "by DFT, until clearly higher": 1}, "in_PBE0-D3(BJ)": {"bonds_to_the_centre": [{"ligand": "H", "count": 2, "distances_Å": {"P–H": 1.422}, "bond_order": 0.98, "relaxed_force_constant_N_per_m": 327, "ligand's_intrinsic_charge_e": -0.02}, {"ligand": "tBu", "count": 1, "distances_Å": {"P–C": 1.873}, "bond_order": 0.95, "relaxed_force_constant_N_per_m": 247, "ligand's_intrinsic_charge_e": -0.12}], "angles_degrees": {"C–P–H": [97], "H–P–H": [93]}, "centre's_charge_e": {"intrinsic": 0.15, "Bader": 1.43}, "dipole_moment_D": 1.31, "highest_filled_level_eV": -7.04, "orbital_gap_eV": 6.76, "zero_point_energy_kJ_per_mol": 365.6, "entropy_at_298_K_J_per_mol_K": 341, "strongest_harmonic_infrared_bands_[cm⁻¹,km/mol]": [[2382, 55], [2392, 66], [3029, 58], [3105, 68], [3122, 57]], "atoms_Å": "P 0.000 0.000 0.000; H -0.574 -0.154 1.292; H 1.182 0.602 0.512; C -0.849 2.626 0.632; C -0.889 1.579 -0.472; C -0.212 2.119 -1.729; C -2.335 1.204 -0.786; H -1.380 3.530 0.316; H -1.325 2.260 1.544; H 0.177 2.906 0.877; H -0.732 3.017 -2.077; H -0.227 1.387 -2.539; H 0.829 2.390 -1.537; H -2.393 0.454 -1.577; H -2.845 0.808 0.095; H -2.886 2.089 -1.119"}}, {"species": "PH2", "name": "phosphorus dihydride", "formula": "H2P", "spin": "doublet", "⟨S²⟩_in_ωB97M-V": 0.753, "starts_relaxed": {"by the learned potential": 8, "by DFT, until clearly higher": 3}, "in_PBE0-D3(BJ)": {"bonds_to_the_centre": [{"ligand": "H", "count": 2, "distances_Å": {"P–H": 1.423}, "bond_order": 1.0, "relaxed_force_constant_N_per_m": 329, "ligand's_intrinsic_charge_e": 0.01}], "angles_degrees": {"H–P–H": [91]}, "centre's_charge_e": {"intrinsic": -0.02, "Bader": 1.03}, "centre's_intrinsic_spin_population": 1.05, "dipole_moment_D": 0.58, "highest_filled_level_eV": -7.24, "orbital_gap_eV": 4.13, "zero_point_energy_kJ_per_mol": 35.3, "entropy_at_298_K_J_per_mol_K": 213, "strongest_harmonic_infrared_bands_[cm⁻¹,km/mol]": [[1116, 17], [2388, 48], [2398, 57]], "atoms_Å": "P 0.000 0.000 0.000; H -0.328 -0.285 1.355; H 1.155 -0.830 0.067"}}, {"species": "tBu", "name": "tert-butyl radical", "formula": "C4H9", "smiles": "C[C](C)C", "spin": "doublet", "⟨S²⟩_in_ωB97M-V": 0.754}], "run_times": ["search over shapes, conformers and spins, with the learned potential OrbMol-v2, 3 runs (3 to 16 atoms): 6 to 23 s each on 4 vCPUs (AMD EPYC).", "PBE0-D3(BJ) relaxations and vibrations, in the DFT code, 3 runs (3 to 16 atoms): 12 to 125 s each on 4 vCPUs (AMD EPYC).", "single points in four functionals, with PBE0's charges and bond orders, in the DFT code, 3 runs (3 to 16 atoms): 11 to 114 s each on 4 vCPUs (AMD EPYC).", "CCSD(T) in a triple-zeta basis, and MP2 in a quadruple-zeta one, in the DFT code (16 atoms): 50 s on 16 vCPUs (AMD EPYC).", "CCSD(T) in a triple-zeta basis, and MP2 in a quadruple-zeta one, in the DFT code (3 atoms): 4 s on 4 vCPUs (AMD EPYC).", "CCSD(T) in a triple-zeta basis, and MP2 in a quadruple-zeta one, in the DFT code (13 atoms): 83 s on 8 vCPUs (AMD EPYC).", "PBE0-D3(BJ) single points of the two unrelaxed fragments, in the DFT code (3 atoms): 7 s on 4 vCPUs (AMD EPYC)."]}